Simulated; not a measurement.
{"formula": "Ag3Ni2F7", "space_group": "I4/mmm", "property": "band gap and magnetic moments under pressure", "method": {"name": "r²SCAN+U (U = 2.4 eV on Ni), from cells of slightly less and more volume with the shape and atoms relaxed, at 0 K", "program": "dft", "known_error": "In our tests of r²SCAN on nine mostly stiff crystals without moments, the gap's dE/d ln V was on average 1.0 eV from the measured one and its dE/dP 7 meV per GPa, though a soft crystal's error per GPa can be many times that, and those tests say nothing of a magnet's slopes."}, "notes": ["The remaining notes are on the crystal's structure and ground state.", "In our tests on five chlorides and bromides, the gap in r²SCAN with a U was up to 1.5 eV too narrow. We have tested no fluoride, whose gap may be several eV too narrow.", "r²SCAN+U can choose the wrong magnetic order, or give one to a crystal that really has none."], "caution": "Some of these results are doubtful; see the notes after them.", "structure": {"cell": {"a": 3.945, "c": 19.953}, "sites": [["Ag", "2a", 0, 0, 0], ["Ag", "4e", 0, 0, 0.1868], ["Ni", "4e", 0, 0, 0.4003], ["F", "2b", 0, 0, 0.5], ["F", "4e", 0, 0, 0.3011], ["F", "8g", 0, 0.5, 0.0971]], "relaxed_in": "r²SCAN+U (U = 2.4 eV on Ni)", "starting_structure": "a calculated one from the Alexandria database"}, "values": {"gap_slope_with_pressure_meV_per_GPa": -3.5, "gap_slope_with_log_volume_eV": 0.31, "least_direct_gap_slope_with_log_volume_eV": 0.15, "log_moment_slope_with_log_volume": 0.05, "hydrostatic_bulk_modulus_GPa": 90.8}, "ground_state": {"method": "r²SCAN+U", "program": "dft", "energy_above_hull_meV_per_atom": 32, "band_gap_eV": 1.88, "magnetic_order": "antiferromagnetic"}, "notes_on_the_results": {"notes": ["With 2% less and more volume (steps of 0.02 in ln V), and the shape and atoms relaxed, in the same magnetic order, the pressure changes by +1.90 and −1.73 GPa, which is a bulk modulus of 90.8 GPa. Each 1% of volume changes a by 0.34% and c by 0.33%.", "The r²SCAN+U gap changes by −5 meV when squeezed and by +7 meV when stretched, so dE/d ln V is 0.31 eV and dE/dP is −3.5 meV per GPa.", "The least direct gap changes by −2 meV when squeezed and by +4 meV when stretched, so its dE/d ln V is 0.15 eV and its dE/dP is −1.7 meV per GPa.", "The integral of the spin density's size, which is 0.32 μB per atom, changes by −0.10% when squeezed and by +0.10% when stretched, so d ln m/d ln V is 0.05.", "A slope of under 1 eV in the volume is within the method's error, so even its sign is unsure."]}, "run_times": {"this_property": ["r²SCAN+U relaxation in a fixed cell, 6 runs (24 atoms, 128 k-points, spin-polarised): from 27 s (1 step) to 2.0 min (3 steps) on 16 vCPUs (AMD EPYC), summing to 5.2 min.", "r²SCAN+U single point with band energies, 3 runs (24 atoms, 128 k-points, spin-polarised): from 24 s (bands at 28 k-points) to 33 s (bands at 53 k-points) on 16 vCPUs (AMD EPYC), summing to 84 s.", "Together these used 1.7 vCPU-hours."]}}